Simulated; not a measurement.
{"formula": "EuGaTeO6", "space_group": "P-31c", "property": "effective masses", "method": {"name": "r²SCAN without spin–orbit coupling or phonons, as the bare bands' conductivity masses, averaged over each edge's carriers at 300 K", "program": "The DFT code and BoltzTraP2 26.3.1"}, "notes": ["A carrier's mass is the harmonic mean over directions.", "The distance to the next band is the least at one k-point, among the states within 0.1 eV of the edge.", "The masses are averaged over magnetic domains.", "A density-of-states mass is that of one band with both spins which would hold as many carriers.", "Spin–orbit coupling on its heavy atoms can change the masses markedly.", "The moments are held in their order, which a real crystal may have lost at 300 K. Another order, even of nearly the same energy, can halve or double a heavy mass.", "Coordinates of k are in the reciprocal axes of the conventional cell.", "The remaining notes are on the crystal's structure and ground state.", "r²SCAN puts Eu's filled 4f levels too high, which narrows the gap of a compound of divalent Eu or closes it, and its volume can be 5% too small. It also binds trivalent Eu too weakly, by about 0.6 eV for each Eu atom beyond its usual error, in our test against measurement.", "Beside the open 4f shell of trivalent Ce, Eu or Yb, the gap in r²SCAN usually opens at the 4f levels, and was 4 to 8 times too narrow in our tests on five oxides.", "r²SCAN can choose the wrong magnetic order, or give one to a crystal that really has none."], "caution": "Some of these results are doubtful; see the notes after them.", "values": {"electron_mass_mₑ": 13, "electron_masses_by_direction_mₑ": {"in the ab plane": 14, "along c": 11}, "electron_density_of_states_mass_mₑ": 11, "effective_density_of_conduction_states_at_300_K_per_cm3": 9.7e+20, "conduction_bottom_at": "near k = (0.33, −0.17, 0.47)", "distance_to_the_next_conduction_band_of_its_spin_eV": 0.0, "distance_to_the_conduction_bottom_of_the_other_spin_eV": 3.34, "hole_mass_mₑ": 4.6, "hole_masses_by_direction_mₑ": {"in the ab plane": 4.8, "along c": 4.2}, "hole_density_of_states_mass_mₑ": 5.2, "effective_density_of_valence_states_at_300_K_per_cm3": 3e+20, "valence_top_at": "near k = (0.36, 0.27, 0.23)", "distance_to_the_next_valence_band_of_its_spin_eV": 0.0, "distance_to_the_valence_top_of_the_other_spin_eV": 0.34}, "structure": {"cell": {"a": 5.122, "c": 10.038}, "sites": [["Eu", "2b", 0, 0, 0], ["Ga", "2c", "1/3", "2/3", 0.25], ["Te", "2d", "2/3", "1/3", 0.25], ["O", "12i", 0.0082, 0.3706, 0.6425]], "relaxed_in": "r²SCAN", "starting_structure": "a guess, made by putting other elements into another crystal's structure, and relaxing or resizing it with learned potentials"}, "ground_state": {"method": "r²SCAN", "program": "dft", "energy_above_hull_meV_per_atom": 0, "magnetic_order": "ferromagnetic", "kind_of_order_is_decided_in_this_method": false}, "notes_on_the_results": {"notes": ["HSE06 puts the valence top at M, so the holes' masses may differ from these.", "The gap of these bands, 0.53 eV, is well under HSE06's, 3.28, so their edges may be other states than the real ones, or have other shapes.", "The remaining notes are on the crystal's structure and ground state.", "Its Eu has a moment of about 6 μB, which marks it as trivalent, or nearly so. The real trivalent ion has no moment in its ground state, since its orbital moment, which is left out here, cancels its spin. r²SCAN also puts its one empty majority-spin 4f level at or just above the Fermi level, which closes any real gap or makes it far too narrow.", "The magnetic order is undecided, since the lowest states are too close to rank with confidence.", "A distortion to a lower symmetry strains the crystal by up to 0.7% and shifts atoms by up to 0.02 Å, which is averaged out in the structure that is given."], "on_the_method": {"known_error": "We have no test on magnets or on bands as narrow as its electrons' and holes', whose masses depend strongly on the functional, and whose real carriers often hop as small polarons."}}, "run_times": {"this_property": ["r²SCAN single point with band energies, 6 runs (18 atoms, 180 k-points, spin-polarised): from 17 s (bands at 1 k-point) to 1.8 min (bands at 320 k-points) on 16 vCPUs (Intel Xeon), summing to 6.0 min.", "BoltzTraP2, band interpolation and Boltzmann transport (18 atoms, 12 bands, 508 irreducible k-points): 10 s on 4 vCPUs (Intel Xeon).", "Together these used 97 vCPU-minutes."]}}